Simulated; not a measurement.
{"material": "Os(0001) on ZrSi(111) (FeB structure)", "family": "metal films on silicides and a germanide", "design": {"metal": "Os(0001)", "substrate": "ZrSi(111)"}, "interface": "Os(0001) on ZrSi(111) (FeB structure)", "metal_structure": "hcp", "model": "A clean film on a clean face, at 0 K. It is strained to a common cell with at least six of its atoms to a layer, and never to a smaller one or a multiple of that, even where the two lattices match, so it usually meets the face at many different sites. The work of adhesion is the work to part them, or twice the metal's surface energy if that is less. The contact angle follows from it by the Young–Dupré equation.", "method": "r²SCAN+rVV10 with PAW at 450 eV, in the DFT code. The learned potential PET-MAD searched for the face's reconstruction and the film's placing, and DFT relaxed the lowest that it found, with the ceramic's lower half held and the film's outer layers rigid. There is no dipole correction. Each material's crystal and surface energy, and an insulator's band edges, were calculated once beforehand, and aren't among this design's timed runs.", "check_against_measurements": {"summary": "No measurement of wetting was found for these crystals, so the values are unchecked. On insulating oxides and halides, the same method's changes were 0.73 J/m² off, against 0.84 for predicting none.", "properties": {}}, "work_of_adhesion_J_per_m2": 4.25, "work_to_part_J_per_m2": 4.25, "work_to_part_before_sides_relax_J_per_m2": 4.66, "work_to_part_by_PET_MAD_J_per_m2": 3.6, "given_back_as_sides_relax_J_per_m2": {"film": 0.18, "ceramic": 0.23}, "contact_angle_degrees": 80, "metal_surface_energy_J_per_m2": 3.64, "ceramic_surface_energy_mean_of_both_faces_J_per_m2": 2.1, "first_layer_above_highest_ceramic_atom_angstrom": 1.64, "first_layer_to_nearest_ceramic_atom": {"Os–Si": {"least_angstrom": 2.25, "mean_angstrom": 2.69, "film_atoms": 15, "film_atoms_near_the_least": 9, "near_means_within_angstrom": 0.35}, "Os–Zr": {"least_angstrom": 2.66, "mean_angstrom": 2.97, "film_atoms": 15, "film_atoms_near_the_least": 8, "near_means_within_angstrom": 0.35}}, "in_the_top_angstrom_of_a_cell_of_the_bare_face": "2 Si and 1 Zr", "area_angstrom2": 99.6, "film_principal_strains": [0.0625, -0.0317], "angle_as_laid_between_film_shortest_in_plane_bond_and_face_shortest_repeat_degrees": 10.5, "k_mesh": [3, 2, 1], "crystals": ["ZrSi is indexed in Pnma, with a = 6.993 Å, b = 3.785 Å, c = 5.306 Å, as DFT relaxed it. It started from the Materials Project's entry mp-893, which PET-MAD relaxed first."], "structure_relaxed_by_PET_MAD": {"cell_angstrom": [[-7.952, 0.0, 0.0], [3.604, -12.528, 0.0], [0.0, 0.0, 26.824]], "elements": ["Si", "Si", "Zr", "Zr", "Si", "Si", "Zr", "Zr", "Zr", "Zr", "Si", "Si", "Zr", "Zr", "Si", "Si", "Si", "Si", "Zr", "Zr", "Si", "Si", "Zr", "Zr", "Zr", "Zr", "Si", "Si", "Zr", "Zr", "Si", "Si", "Si", "Si", "Zr", "Zr", "Si", "Si", "Zr", "Zr", "Zr", "Zr", "Si", "Si", "Zr", "Zr", "Si", "Si", "Os", "Os", "Os", "Os", "Os", "Os", "Os", "Os", "Os", "Os", "Os", "Os", "Os", "Os", "Os", "Os", "Os", "Os", "Os", "Os", "Os", "Os", "Os", "Os", "Os", "Os", "Os", "Os", "Os", "Os", "Os", "Os", "Os", "Os", "Os", "Os", "Os", "Os", "Os", "Os", "Os", "Os", "Os", "Os", "Os", "Os", "Os", "Os", "Os", "Os", "Os", "Os", "Os", "Os", "Os", "Os", "Os", "Os", "Os", "Os"], "positions_angstrom": [[-1.651, -0.516, 5.5], [0.151, -6.78, 5.5], [-4.224, -0.009, 6.171], [-2.422, -6.273, 6.171], [-4.617, -4.731, 6.109], [-2.815, -10.995, 6.109], [-2.462, -2.905, 6.548], [-0.66, -9.169, 6.548], [0.643, -4.364, 6.793], [2.445, -10.628, 6.793], [-5.14, -2.494, 6.846], [-3.339, -8.758, 6.846], [-7.369, -0.874, 7.169], [-5.567, -7.138, 7.169], [-2.014, -0.578, 7.834], [-0.212, -6.841, 7.834], [-1.596, -4.846, 8.235], [0.206, -11.11, 8.235], [-4.246, -4.543, 8.864], [-2.444, -10.807, 8.864], [-6.489, -2.975, 8.987], [-4.688, -9.238, 8.987], [-4.234, -1.149, 9.283], [-2.432, -7.413, 9.283], [-1.133, -2.501, 9.576], [0.675, -8.756, 9.554], [-6.858, -0.742, 9.861], [-5.052, -6.98, 9.911], [0.656, -5.411, 10.059], [2.507, -11.666, 10.036], [-2.033, -5.126, 10.588], [-0.183, -11.362, 10.541], [-3.393, -3.063, 10.953], [-1.547, -9.411, 10.933], [-6.035, -2.778, 11.817], [-4.082, -8.962, 11.883], [-0.225, -1.17, 12.012], [1.608, -7.402, 11.965], [-4.247, -5.563, 12.234], [-2.343, -12.05, 12.126], [-2.821, -0.62, 12.34], [-1.153, -7.136, 12.369], [0.981, -5.172, 12.85], [2.982, -11.443, 12.796], [-1.16, -3.639, 12.57], [0.829, -9.926, 12.526], [-3.691, -2.967, 13.222], [-1.718, -9.736, 13.217], [-3.722, -6.258, 14.905], [-6.349, -6.327, 14.856], [-5.216, -8.859, 14.837], [-3.815, -11.32, 14.878], [-2.632, -13.744, 14.844], [-1.472, -16.316, 14.882], [-9.025, -6.173, 14.896], [-7.866, -8.697, 14.853], [-6.494, -11.324, 14.844], [-5.272, -13.782, 14.798], [-4.023, -16.291, 14.869], [-2.605, -8.507, 14.892], [-9.127, -11.42, 14.824], [-7.963, -13.799, 14.916], [-6.712, -16.385, 14.975], [-5.069, -5.401, 17.002], [-7.694, -5.389, 17.006], [-6.49, -7.937, 16.995], [-5.199, -10.41, 16.966], [-3.967, -12.934, 16.969], [-2.72, -15.385, 17.023], [-10.37, -5.427, 17.054], [-9.136, -7.876, 17.018], [-7.855, -10.409, 16.973], [-6.604, -12.927, 16.994], [-5.359, -15.392, 16.986], [-3.87, -7.895, 17.054], [-2.533, -10.378, 16.982], [-1.331, -12.928, 17.017], [-8.041, -15.438, 17.025], [-3.761, -6.255, 19.168], [-6.412, -6.255, 19.168], [-5.161, -8.761, 19.168], [-3.91, -11.266, 19.168], [-2.659, -13.772, 19.168], [-1.408, -16.278, 19.168], [-9.062, -6.255, 19.168], [-7.812, -8.761, 19.168], [-6.561, -11.266, 19.168], [-5.31, -13.772, 19.168], [-4.059, -16.278, 19.168], [-2.51, -8.761, 19.168], [-9.212, -11.266, 19.168], [-7.961, -13.772, 19.168], [-6.71, -16.278, 19.168], [-5.062, -5.42, 21.324], [-7.712, -5.42, 21.324], [-6.462, -7.926, 21.324], [-5.211, -10.431, 21.324], [-3.96, -12.937, 21.324], [-2.709, -15.442, 21.324], [-10.363, -5.42, 21.324], [-9.112, -7.926, 21.324], [-7.861, -10.431, 21.324], [-6.61, -12.937, 21.324], [-5.36, -15.442, 21.324], [-3.811, -7.926, 21.324], [-2.56, -10.431, 21.324], [-1.309, -12.937, 21.324], [-8.01, -15.442, 21.324]]}, "structure_relaxed_by_DFT": {"cell_angstrom": [[-7.952, 0.0, 0.0], [3.604, -12.528, 0.0], [0.0, 0.0, 26.824]], "elements": ["Si", "Si", "Zr", "Zr", "Si", "Si", "Zr", "Zr", "Zr", "Zr", "Si", "Si", "Zr", "Zr", "Si", "Si", "Si", "Si", "Zr", "Zr", "Si", "Si", "Zr", "Zr", "Zr", "Zr", "Si", "Si", "Zr", "Zr", "Si", "Si", "Si", "Si", "Zr", "Zr", "Si", "Si", "Zr", "Zr", "Zr", "Zr", "Si", "Si", "Zr", "Zr", "Si", "Si", "Os", "Os", "Os", "Os", "Os", "Os", "Os", "Os", "Os", "Os", "Os", "Os", "Os", "Os", "Os", "Os", "Os", "Os", "Os", "Os", "Os", "Os", "Os", "Os", "Os", "Os", "Os", "Os", "Os", "Os", "Os", "Os", "Os", "Os", "Os", "Os", "Os", "Os", "Os", "Os", "Os", "Os", "Os", "Os", "Os", "Os", "Os", "Os", "Os", "Os", "Os", "Os", "Os", "Os", "Os", "Os", "Os", "Os", "Os", "Os"], "positions_angstrom": [[-1.651, -0.516, 5.5], [0.151, -6.78, 5.5], [-4.224, -0.009, 6.171], [-2.422, -6.273, 6.171], [-4.617, -4.731, 6.109], [-2.815, -10.995, 6.109], [-2.462, -2.905, 6.548], [-0.66, -9.169, 6.548], [0.643, -4.364, 6.793], [2.445, -10.628, 6.793], [-5.14, -2.494, 6.846], [-3.339, -8.758, 6.846], [-7.369, -0.874, 7.169], [-5.567, -7.138, 7.169], [-2.014, -0.578, 7.834], [-0.212, -6.841, 7.834], [-1.596, -4.846, 8.235], [0.206, -11.11, 8.235], [-4.246, -4.543, 8.864], [-2.444, -10.807, 8.864], [-6.489, -2.975, 8.987], [-4.688, -9.238, 8.987], [-4.234, -1.149, 9.283], [-2.432, -7.413, 9.283], [-1.128, -2.496, 9.586], [0.682, -8.758, 9.557], [-6.852, -0.741, 9.858], [-5.047, -6.978, 9.939], [0.662, -5.412, 10.068], [2.493, -11.674, 10.04], [-2.039, -5.119, 10.584], [-0.208, -11.356, 10.53], [-3.414, -3.056, 10.947], [-1.572, -9.403, 10.934], [-6.048, -2.742, 11.831], [-4.098, -8.962, 11.951], [-0.261, -1.185, 12.05], [1.593, -7.387, 12.052], [-4.244, -5.539, 12.236], [-2.369, -12.062, 12.131], [-2.878, -0.617, 12.337], [-1.186, -7.14, 12.378], [0.982, -5.152, 12.834], [2.946, -11.459, 12.788], [-1.165, -3.662, 12.572], [0.817, -9.933, 12.523], [-3.697, -2.958, 13.198], [-1.721, -9.757, 13.194], [-3.722, -6.306, 14.847], [-6.373, -6.342, 14.818], [-5.228, -8.87, 14.794], [-3.82, -11.261, 14.837], [-2.631, -13.722, 14.762], [-1.476, -16.303, 14.859], [-9.043, -6.14, 14.844], [-7.852, -8.693, 14.822], [-6.501, -11.313, 14.835], [-5.296, -13.811, 14.745], [-4.032, -16.324, 14.866], [-2.602, -8.587, 14.899], [-9.125, -11.441, 14.8], [-7.959, -13.834, 14.911], [-6.729, -16.382, 14.959], [-5.076, -5.411, 16.961], [-7.712, -5.427, 16.97], [-6.494, -7.94, 16.97], [-5.206, -10.413, 16.936], [-3.964, -12.929, 16.928], [-2.727, -15.382, 16.982], [-10.386, -5.435, 17.01], [-9.137, -7.888, 16.992], [-7.868, -10.405, 16.942], [-6.601, -12.933, 16.962], [-5.371, -15.409, 16.957], [-3.875, -7.893, 17.015], [-2.546, -10.404, 16.961], [-1.339, -12.94, 16.975], [-8.043, -15.45, 17.006], [-3.767, -6.263, 19.085], [-6.418, -6.263, 19.085], [-5.167, -8.769, 19.085], [-3.916, -11.274, 19.085], [-2.666, -13.78, 19.085], [-1.415, -16.285, 19.085], [-9.069, -6.263, 19.085], [-7.818, -8.769, 19.085], [-6.567, -11.274, 19.085], [-5.316, -13.78, 19.085], [-4.065, -16.285, 19.085], [-2.516, -8.769, 19.085], [-9.218, -11.274, 19.085], [-7.967, -13.78, 19.085], [-6.716, -16.285, 19.085], [-5.068, -5.428, 21.24], [-7.718, -5.428, 21.24], [-6.468, -7.934, 21.24], [-5.217, -10.439, 21.24], [-3.966, -12.945, 21.24], [-2.715, -15.45, 21.24], [-10.369, -5.428, 21.24], [-9.118, -7.934, 21.24], [-7.868, -10.439, 21.24], [-6.617, -12.945, 21.24], [-5.366, -15.45, 21.24], [-3.817, -7.934, 21.24], [-2.566, -10.439, 21.24], [-1.315, -12.945, 21.24], [-8.017, -15.45, 21.24]]}, "run_times": ["search of a film's placings with PET-MAD (108 atoms): 106 s on 16 vCPUs (AMD EPYC).", "r²SCAN+rVV10 relaxation of a slab, 5 runs (48 to 108 atoms): 57 to 338 s each on 16 vCPUs (AMD EPYC, Intel Xeon)."]}